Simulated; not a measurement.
{"formula": "Na5Al3F14", "space_group": "P4/mnc", "property": "shifts of the vibrations at Γ with pressure", "method": {"name": "harmonic modes at Γ, from force constants by perturbation theory in r²SCAN, in cells with 2% less and more volume, with the shape and atoms relaxed", "program": "The DFT code, with our own scripts for the modes and their slopes", "known_error": "In our tests on 14 insulators without moments, half of 62 measured slopes, all under 10 cm⁻¹ per GPa, were met within 0.4, and nine in ten within 1.1."}, "notes": ["A Grüneisen parameter is −d ln ν/d ln V, and a slope is that times the frequency over the bulk modulus, both at zero pressure and 0 K.", "A line whose frequency is imaginary or zero is given no shift.", "Under 50 cm⁻¹ neither a Grüneisen parameter nor a slope counts as a value, since a small error in the forces can change them much.", "In our tests, two codes' Grüneisen parameters differed by up to 0.15 for lines above 170 cm⁻¹, and mostly by up to 0.4 for those from 90 to 150, and none under 90 was compared. For a line near 90 cm⁻¹ that pressure softens fast, they were −5.9 and −4.4.", "Polar modes are taken at their transverse frequencies.", "A negative frequency is an imaginary one.", "The remaining notes are on the crystal's structure and ground state.", "The gap of a halide in r²SCAN is typically 25 to 35% too narrow, by our tests."], "caution": "Some of these results are doubtful; see the notes after them.", "values": {"highest_mode_slope_cm-1_per_GPa": null, "highest_mode_gruneisen_parameter": null, "least_gruneisen_parameter_of_modes_from_50_cm-1": null, "modes": [{"frequency_cm-1": -31, "symmetry": "Eg", "allowed_in": "Raman", "gruneisen_parameter": null, "slope_cm-1_per_GPa": null, "kinetic_energy_and_motion": "F 85%, Na 15%"}, {"frequency_cm-1": 33, "symmetry": "B1u", "allowed_in": "neither Raman nor infrared", "gruneisen_parameter": null, "slope_cm-1_per_GPa": null, "kinetic_energy_and_motion": "Na 98%"}, {"frequency_cm-1": 44, "symmetry": "Eg", "allowed_in": "Raman", "gruneisen_parameter": null, "slope_cm-1_per_GPa": null, "kinetic_energy_and_motion": "F 88%"}, {"frequency_cm-1": 45, "symmetry": "B1g", "allowed_in": "Raman", "gruneisen_parameter": null, "slope_cm-1_per_GPa": null, "kinetic_energy_and_motion": "Na 100%"}, {"frequency_cm-1": 74, "symmetry": "Eu", "allowed_in": "infrared", "gruneisen_parameter": null, "slope_cm-1_per_GPa": null, "kinetic_energy_and_motion": "Na 78%, F 18%"}, {"frequency_cm-1": 78, "symmetry": "Eg", "allowed_in": "Raman", "gruneisen_parameter": null, "slope_cm-1_per_GPa": null, "kinetic_energy_and_motion": "F 59%, Na 41%"}, {"frequency_cm-1": 89, "symmetry": "A2u", "allowed_in": "infrared", "gruneisen_parameter": null, "slope_cm-1_per_GPa": null, "kinetic_energy_and_motion": "Na 95%"}, {"frequency_cm-1": 92, "symmetry": "Eu", "allowed_in": "infrared", "gruneisen_parameter": null, "slope_cm-1_per_GPa": null, "kinetic_energy_and_motion": "F 62%, Al 20%, Na 19%"}, {"frequency_cm-1": 93, "symmetry": "A1u", "allowed_in": "neither Raman nor infrared", "gruneisen_parameter": null, "slope_cm-1_per_GPa": null, "kinetic_energy_and_motion": "Na 55%, F 37%"}, {"frequency_cm-1": 93, "symmetry": "Eg", "allowed_in": "Raman", "gruneisen_parameter": null, "slope_cm-1_per_GPa": null, "kinetic_energy_and_motion": "F 57%, Na 43%"}, {"frequency_cm-1": 102, "symmetry": "Eu", "allowed_in": "infrared", "gruneisen_parameter": null, "slope_cm-1_per_GPa": null, "kinetic_energy_and_motion": "Na 82%, F 16%"}, {"frequency_cm-1": 106, "symmetry": "Eg", "allowed_in": "Raman", "gruneisen_parameter": null, "slope_cm-1_per_GPa": null, "kinetic_energy_and_motion": "F 95%"}, {"frequency_cm-1": 108, "symmetry": "Eu", "allowed_in": "infrared", "gruneisen_parameter": null, "slope_cm-1_per_GPa": null, "kinetic_energy_and_motion": "Na 88%"}, {"frequency_cm-1": 126, "symmetry": "Eu", "allowed_in": "infrared", "gruneisen_parameter": null, "slope_cm-1_per_GPa": null, "kinetic_energy_and_motion": "F 74%, Al 19%"}, {"frequency_cm-1": 129, "symmetry": "A2u", "allowed_in": "infrared", "gruneisen_parameter": null, "slope_cm-1_per_GPa": null, "kinetic_energy_and_motion": "Na 72%, F 27%"}, {"frequency_cm-1": 130, "symmetry": "A1g", "allowed_in": "Raman", "gruneisen_parameter": null, "slope_cm-1_per_GPa": null, "kinetic_energy_and_motion": "Na 50%, F 50%"}, {"frequency_cm-1": 133, "symmetry": "A1u", "allowed_in": "neither Raman nor infrared", "gruneisen_parameter": null, "slope_cm-1_per_GPa": null, "kinetic_energy_and_motion": "Na 56%, F 35%"}, {"frequency_cm-1": 135, "symmetry": "Eu", "allowed_in": "infrared", "gruneisen_parameter": null, "slope_cm-1_per_GPa": null, "kinetic_energy_and_motion": "F 64%, Al 21%"}, {"frequency_cm-1": 137, "symmetry": "B2u", "allowed_in": "neither Raman nor infrared", "gruneisen_parameter": null, "slope_cm-1_per_GPa": null, "kinetic_energy_and_motion": "F 57%, Al 24%, Na 19%"}, {"frequency_cm-1": 139, "symmetry": "B1u", "allowed_in": "neither Raman nor infrared", "gruneisen_parameter": null, "slope_cm-1_per_GPa": null, "kinetic_energy_and_motion": "F 83%"}, {"frequency_cm-1": 145, "symmetry": "A1u", "allowed_in": "neither Raman nor infrared", "gruneisen_parameter": null, "slope_cm-1_per_GPa": null, "kinetic_energy_and_motion": "Na 52%, F 38%"}, {"frequency_cm-1": 156, "symmetry": "B1g", "allowed_in": "Raman", "gruneisen_parameter": null, "slope_cm-1_per_GPa": null, "kinetic_energy_and_motion": "Na 54%, F 46%"}, {"frequency_cm-1": 161, "symmetry": "A2u", "allowed_in": "infrared", "gruneisen_parameter": null, "slope_cm-1_per_GPa": null, "kinetic_energy_and_motion": "F 65%, Na 21%"}, {"frequency_cm-1": 161, "symmetry": "B1u", "allowed_in": "neither Raman nor infrared", "gruneisen_parameter": null, "slope_cm-1_per_GPa": null, "kinetic_energy_and_motion": "Na 63%, F 37%"}, {"frequency_cm-1": 167, "symmetry": "A2g", "allowed_in": "neither Raman nor infrared", "gruneisen_parameter": null, "slope_cm-1_per_GPa": null, "kinetic_energy_and_motion": "Na 72%, F 28%"}, {"frequency_cm-1": 183, "symmetry": "Eg", "allowed_in": "Raman", "gruneisen_parameter": null, "slope_cm-1_per_GPa": null, "kinetic_energy_and_motion": "Na 57%, F 43%"}, {"frequency_cm-1": 189, "symmetry": "Eu", "allowed_in": "infrared", "gruneisen_parameter": null, "slope_cm-1_per_GPa": null, "kinetic_energy_and_motion": "F 51%, Na 42%"}, {"frequency_cm-1": 192, "symmetry": "A2g", "allowed_in": "neither Raman nor infrared", "gruneisen_parameter": null, "slope_cm-1_per_GPa": null, "kinetic_energy_and_motion": "F 73%, Na 27%"}, {"frequency_cm-1": 201, "symmetry": "A1u", "allowed_in": "neither Raman nor infrared", "gruneisen_parameter": null, "slope_cm-1_per_GPa": null, "kinetic_energy_and_motion": "F 80%, Al 17%"}, {"frequency_cm-1": 217, "symmetry": "Eu", "allowed_in": "infrared", "gruneisen_parameter": null, "slope_cm-1_per_GPa": null, "kinetic_energy_and_motion": "Na 73%, F 23%"}, {"frequency_cm-1": 218, "symmetry": "B1u", "allowed_in": "neither Raman nor infrared", "gruneisen_parameter": null, "slope_cm-1_per_GPa": null, "kinetic_energy_and_motion": "F 95%"}, {"frequency_cm-1": 223, "symmetry": "A1g", "allowed_in": "Raman", "gruneisen_parameter": null, "slope_cm-1_per_GPa": null, "kinetic_energy_and_motion": "F 65%, Na 35%"}, {"frequency_cm-1": 224, "symmetry": "B2u", "allowed_in": "neither Raman nor infrared", "gruneisen_parameter": null, "slope_cm-1_per_GPa": null, "kinetic_energy_and_motion": "F 94%"}, {"frequency_cm-1": 227, "symmetry": "B2g", "allowed_in": "Raman", "gruneisen_parameter": null, "slope_cm-1_per_GPa": null, "kinetic_energy_and_motion": "F 96%"}, {"frequency_cm-1": 229, "symmetry": "Eu", "allowed_in": "infrared", "gruneisen_parameter": null, "slope_cm-1_per_GPa": null, "kinetic_energy_and_motion": "F 81%"}, {"frequency_cm-1": 237, "symmetry": "B2u", "allowed_in": "neither Raman nor infrared", "gruneisen_parameter": null, "slope_cm-1_per_GPa": null, "kinetic_energy_and_motion": "F 61%, Na 39%"}, {"frequency_cm-1": 240, "symmetry": "Eg", "allowed_in": "Raman", "gruneisen_parameter": null, "slope_cm-1_per_GPa": null, "kinetic_energy_and_motion": "Na 92%"}, {"frequency_cm-1": 241, "symmetry": "A2g", "allowed_in": "neither Raman nor infrared", "gruneisen_parameter": null, "slope_cm-1_per_GPa": null, "kinetic_energy_and_motion": "Na 81%, F 19%"}, {"frequency_cm-1": 242, "symmetry": "Eu", "allowed_in": "infrared", "gruneisen_parameter": null, "slope_cm-1_per_GPa": null, "kinetic_energy_and_motion": "F 59%, Na 31%"}, {"frequency_cm-1": 243, "symmetry": "A2u", "allowed_in": "infrared", "gruneisen_parameter": null, "slope_cm-1_per_GPa": null, "kinetic_energy_and_motion": "F 96%"}, {"frequency_cm-1": 249, "symmetry": "Eg", "allowed_in": "Raman", "gruneisen_parameter": null, "slope_cm-1_per_GPa": null, "kinetic_energy_and_motion": "F 99%"}, {"frequency_cm-1": 260, "symmetry": "B2g", "allowed_in": "Raman", "gruneisen_parameter": null, "slope_cm-1_per_GPa": null, "kinetic_energy_and_motion": "Na 91%"}, {"frequency_cm-1": 262, "symmetry": "B1g", "allowed_in": "Raman", "gruneisen_parameter": null, "slope_cm-1_per_GPa": null, "kinetic_energy_and_motion": "F 59%, Na 41%"}, {"frequency_cm-1": 264, "symmetry": "A2u", "allowed_in": "infrared", "gruneisen_parameter": null, "slope_cm-1_per_GPa": null, "kinetic_energy_and_motion": "Na 70%, F 29%"}, {"frequency_cm-1": 269, "symmetry": "B2u", "allowed_in": "neither Raman nor infrared", "gruneisen_parameter": null, "slope_cm-1_per_GPa": null, "kinetic_energy_and_motion": "F 76%, Na 24%"}, {"frequency_cm-1": 277, "symmetry": "Eg", "allowed_in": "Raman", "gruneisen_parameter": null, "slope_cm-1_per_GPa": null, "kinetic_energy_and_motion": "F 69%, Na 31%"}, {"frequency_cm-1": 282, "symmetry": "A1u", "allowed_in": "neither Raman nor infrared", "gruneisen_parameter": null, "slope_cm-1_per_GPa": null, "kinetic_energy_and_motion": "F 68%, Na 31%"}, {"frequency_cm-1": 285, "symmetry": "B1u", "allowed_in": "neither Raman nor infrared", "gruneisen_parameter": null, "slope_cm-1_per_GPa": null, "kinetic_energy_and_motion": "F 66%, Na 33%"}, {"frequency_cm-1": 290, "symmetry": "Eu", "allowed_in": "infrared", "gruneisen_parameter": null, "slope_cm-1_per_GPa": null, "kinetic_energy_and_motion": "F 84%"}, {"frequency_cm-1": 299, "symmetry": "Eu", "allowed_in": "infrared", "gruneisen_parameter": null, "slope_cm-1_per_GPa": null, "kinetic_energy_and_motion": "F 79%"}, {"frequency_cm-1": 304, "symmetry": "A2g", "allowed_in": "neither Raman nor infrared", "gruneisen_parameter": null, "slope_cm-1_per_GPa": null, "kinetic_energy_and_motion": "F 100%"}, {"frequency_cm-1": 314, "symmetry": "B1g", "allowed_in": "Raman", "gruneisen_parameter": null, "slope_cm-1_per_GPa": null, "kinetic_energy_and_motion": "F 96%"}, {"frequency_cm-1": 320, "symmetry": "A1g", "allowed_in": "Raman", "gruneisen_parameter": null, "slope_cm-1_per_GPa": null, "kinetic_energy_and_motion": "F 86%"}, {"frequency_cm-1": 324, "symmetry": "A2u", "allowed_in": "infrared", "gruneisen_parameter": null, "slope_cm-1_per_GPa": null, "kinetic_energy_and_motion": "F 65%, Al 29%"}, {"frequency_cm-1": 325, "symmetry": "A1u", "allowed_in": "neither Raman nor infrared", "gruneisen_parameter": null, "slope_cm-1_per_GPa": null, "kinetic_energy_and_motion": "F 74%, Al 24%"}, {"frequency_cm-1": 333, "symmetry": "B2g", "allowed_in": "Raman", "gruneisen_parameter": null, "slope_cm-1_per_GPa": null, "kinetic_energy_and_motion": "F 98%"}, {"frequency_cm-1": 346, "symmetry": "A1g", "allowed_in": "Raman", "gruneisen_parameter": null, "slope_cm-1_per_GPa": null, "kinetic_energy_and_motion": "F 100%"}, {"frequency_cm-1": 347, "symmetry": "A2g", "allowed_in": "neither Raman nor infrared", "gruneisen_parameter": null, "slope_cm-1_per_GPa": null, "kinetic_energy_and_motion": "F 87%"}, {"frequency_cm-1": 348, "symmetry": "Eg", "allowed_in": "Raman", "gruneisen_parameter": null, "slope_cm-1_per_GPa": null, "kinetic_energy_and_motion": "F 99%"}, {"frequency_cm-1": 348, "symmetry": "Eu", "allowed_in": "infrared", "gruneisen_parameter": null, "slope_cm-1_per_GPa": null, "kinetic_energy_and_motion": "F 61%, Al 39%"}, {"frequency_cm-1": 352, "symmetry": "Eu", "allowed_in": "infrared", "gruneisen_parameter": null, "slope_cm-1_per_GPa": null, "kinetic_energy_and_motion": "F 61%, Al 35%"}, {"frequency_cm-1": 357, "symmetry": "Eg", "allowed_in": "Raman", "gruneisen_parameter": null, "slope_cm-1_per_GPa": null, "kinetic_energy_and_motion": "F 99%"}, {"frequency_cm-1": 368, "symmetry": "B1u", "allowed_in": "neither Raman nor infrared", "gruneisen_parameter": null, "slope_cm-1_per_GPa": null, "kinetic_energy_and_motion": "F 76%, Al 23%"}, {"frequency_cm-1": 388, "symmetry": "B1g", "allowed_in": "Raman", "gruneisen_parameter": null, "slope_cm-1_per_GPa": null, "kinetic_energy_and_motion": "F 99%"}, {"frequency_cm-1": 389, "symmetry": "B2g", "allowed_in": "Raman", "gruneisen_parameter": null, "slope_cm-1_per_GPa": null, "kinetic_energy_and_motion": "F 100%"}, {"frequency_cm-1": 393, "symmetry": "Eu", "allowed_in": "infrared", "gruneisen_parameter": null, "slope_cm-1_per_GPa": null, "kinetic_energy_and_motion": "F 70%, Al 28%"}, {"frequency_cm-1": 397, "symmetry": "B2u", "allowed_in": "neither Raman nor infrared", "gruneisen_parameter": null, "slope_cm-1_per_GPa": null, "kinetic_energy_and_motion": "F 73%"}, {"frequency_cm-1": 403, "symmetry": "A2u", "allowed_in": "infrared", "gruneisen_parameter": null, "slope_cm-1_per_GPa": null, "kinetic_energy_and_motion": "F 77%, Al 17%"}, {"frequency_cm-1": 405, "symmetry": "Eu", "allowed_in": "infrared", "gruneisen_parameter": null, "slope_cm-1_per_GPa": null, "kinetic_energy_and_motion": "F 65%, Al 25%"}, {"frequency_cm-1": 407, "symmetry": "A1u", "allowed_in": "neither Raman nor infrared", "gruneisen_parameter": null, "slope_cm-1_per_GPa": null, "kinetic_energy_and_motion": "F 89%"}, {"frequency_cm-1": 417, "symmetry": "A1g", "allowed_in": "Raman", "gruneisen_parameter": null, "slope_cm-1_per_GPa": null, "kinetic_energy_and_motion": "F 100%; stretches Al–F"}, {"frequency_cm-1": 418, "symmetry": "Eg", "allowed_in": "Raman", "gruneisen_parameter": null, "slope_cm-1_per_GPa": null, "kinetic_energy_and_motion": "F 99%; stretches Al–F"}, {"frequency_cm-1": 436, "symmetry": "Eg", "allowed_in": "Raman", "gruneisen_parameter": null, "slope_cm-1_per_GPa": null, "kinetic_energy_and_motion": "F 99%; stretches Al–F"}, {"frequency_cm-1": 448, "symmetry": "A2g", "allowed_in": "neither Raman nor infrared", "gruneisen_parameter": null, "slope_cm-1_per_GPa": null, "kinetic_energy_and_motion": "F 97%; stretches Al–F"}, {"frequency_cm-1": 457, "symmetry": "B1g", "allowed_in": "Raman", "gruneisen_parameter": null, "slope_cm-1_per_GPa": null, "kinetic_energy_and_motion": "F 100%; stretches Al–F"}, {"frequency_cm-1": 463, "symmetry": "B2g", "allowed_in": "Raman", "gruneisen_parameter": null, "slope_cm-1_per_GPa": null, "kinetic_energy_and_motion": "F 99%; stretches Al–F"}, {"frequency_cm-1": 529, "symmetry": "A1g", "allowed_in": "Raman", "gruneisen_parameter": null, "slope_cm-1_per_GPa": null, "kinetic_energy_and_motion": "F 100%; stretches Al–F"}, {"frequency_cm-1": 536, "symmetry": "A2g", "allowed_in": "neither Raman nor infrared", "gruneisen_parameter": null, "slope_cm-1_per_GPa": null, "kinetic_energy_and_motion": "F 96%; stretches Al–F"}, {"frequency_cm-1": 582, "symmetry": "Eu", "allowed_in": "infrared", "gruneisen_parameter": null, "slope_cm-1_per_GPa": null, "kinetic_energy_and_motion": "Al 71%, F 29%; stretches Al–F"}, {"frequency_cm-1": 587, "symmetry": "Eu", "allowed_in": "infrared", "gruneisen_parameter": null, "slope_cm-1_per_GPa": null, "kinetic_energy_and_motion": "Al 72%, F 27%; stretches Al–F"}, {"frequency_cm-1": 597, "symmetry": "B1u", "allowed_in": "neither Raman nor infrared", "gruneisen_parameter": null, "slope_cm-1_per_GPa": null, "kinetic_energy_and_motion": "Al 58%, F 42%; stretches Al–F"}, {"frequency_cm-1": 598, "symmetry": "B1g", "allowed_in": "Raman", "gruneisen_parameter": null, "slope_cm-1_per_GPa": null, "kinetic_energy_and_motion": "F 100%; stretches Al–F"}, {"frequency_cm-1": 602, "symmetry": "A1u", "allowed_in": "neither Raman nor infrared", "gruneisen_parameter": null, "slope_cm-1_per_GPa": null, "kinetic_energy_and_motion": "Al 59%, F 41%; stretches Al–F"}, {"frequency_cm-1": 602, "symmetry": "B2g", "allowed_in": "Raman", "gruneisen_parameter": null, "slope_cm-1_per_GPa": null, "kinetic_energy_and_motion": "F 99%; stretches Al–F"}, {"frequency_cm-1": 609, "symmetry": "A2u", "allowed_in": "infrared", "gruneisen_parameter": null, "slope_cm-1_per_GPa": null, "kinetic_energy_and_motion": "Al 62%, F 37%; stretches Al–F"}, {"frequency_cm-1": 619, "symmetry": "B2u", "allowed_in": "neither Raman nor infrared", "gruneisen_parameter": null, "slope_cm-1_per_GPa": null, "kinetic_energy_and_motion": "Al 61%, F 38%; stretches Al–F"}, {"frequency_cm-1": 624, "symmetry": "Eu", "allowed_in": "infrared", "gruneisen_parameter": null, "slope_cm-1_per_GPa": null, "kinetic_energy_and_motion": "Al 60%, F 39%; stretches Al–F"}, {"frequency_cm-1": 630, "symmetry": "A2u", "allowed_in": "infrared", "gruneisen_parameter": null, "slope_cm-1_per_GPa": null, "kinetic_energy_and_motion": "Al 55%, F 44%; stretches Al–F"}, {"frequency_cm-1": 635, "symmetry": "Eu", "allowed_in": "infrared", "gruneisen_parameter": null, "slope_cm-1_per_GPa": null, "kinetic_energy_and_motion": "F 52%, Al 47%; stretches Al–F"}, {"frequency_cm-1": 648, "symmetry": "A1g", "allowed_in": "Raman", "gruneisen_parameter": null, "slope_cm-1_per_GPa": null, "kinetic_energy_and_motion": "F 100%; stretches Al–F"}, {"frequency_cm-1": 649, "symmetry": "A2g", "allowed_in": "neither Raman nor infrared", "gruneisen_parameter": null, "slope_cm-1_per_GPa": null, "kinetic_energy_and_motion": "F 100%; stretches Al–F"}, {"frequency_cm-1": 652, "symmetry": "Eu", "allowed_in": "infrared", "gruneisen_parameter": null, "slope_cm-1_per_GPa": null, "kinetic_energy_and_motion": "F 63%, Al 37%; stretches Al–F"}, {"frequency_cm-1": 658, "symmetry": "Eu", "allowed_in": "infrared", "gruneisen_parameter": null, "slope_cm-1_per_GPa": null, "kinetic_energy_and_motion": "F 52%, Al 48%; stretches Al–F"}, {"frequency_cm-1": 717, "symmetry": "A1u", "allowed_in": "neither Raman nor infrared", "gruneisen_parameter": null, "slope_cm-1_per_GPa": null, "kinetic_energy_and_motion": "Al 62%, F 38%; stretches Al–F"}], "bulk_modulus_GPa": 53, "percent_change_of_axes_for_1_percent_of_volume": {"a": 0.34, "c": 0.32}}, "structure": {"cell": {"a": 6.952, "c": 10.375}, "sites": [["Na", "2a", 0, 0, 0], ["Na", "8g", 0.2199, 0.7199, 0.25], ["Al", "2b", 0, 0, 0.5], ["Al", "4c", 0, 0.5, 0], ["F", "4e", 0, 0, 0.3272], ["F", "8h", 0.2522, 0.5735, 0], ["F", "16i", 0.0413, 0.3197, 0.1207]], "relaxed_in": "r²SCAN", "starting_structure": "a measured one from the Crystallography Open Database"}, "ground_state": {"method": "r²SCAN", "program": "dft", "energy_above_hull_meV_per_atom": 0, "magnetic_order": "none"}, "notes_on_the_results": {"notes": ["An imaginary frequency means that in r²SCAN the crystal would distort along that vibration. Moving the atoms along the vibration at 31i cm⁻¹ would lower the space group to C2/c or P2_1/c, or further, depending on how its components are combined.", "No shift counts as a value, since the structure is unstable as calculated.", "Its harmonic spectrum, by frozen waves, has a mode of 31i cm⁻¹ at Γ, so the crystal may distort at 0 K, and all of this is for the undistorted structure."]}, "run_times": {"this_property": ["r²SCAN relaxation in a fixed cell, 5 runs (44 atoms, 72 k-points): from 17 s (4 steps) to 27 s (3 steps) on 16 vCPUs (AMD EPYC), summing to 98 s.", "r²SCAN DFPT Γ-point phonons with their ground state, 3 runs (44 atoms, 36 k-points): 7.2 to 24 min each on 16 vCPUs, summing to 45 min.", "Together these used 13 vCPU-hours."]}}